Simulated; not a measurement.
{"material": "perovskite BaTiO₃ with 4 K for Ba and 4 Ta for Ti in 8 formula units, with its cations in a quasi-random order, stress-free", "wanted": "its permittivity, soft modes and gap, as a capacitor's dielectric", "series": ["perovskite ATiO₃ with 4 K for A and 4 Ta for Ti in 8 formula units, with its cations in a quasi-random order, stress-free: A changes", "perovskite BaTiO₃ with n times 1 K for Ba and 1 Ta for Ti, with its cations in a quasi-random order, stress-free: the share changes", "perovskite BaTiO₃ with 4 M for Ba and 4 Ta for Ti in 8 formula units, with its cations in a quasi-random order, stress-free: M changes", "perovskite BaTiO₃ with 4 K for Ba and 4 M for Ti in 8 formula units, with its cations in a quasi-random order, stress-free: M changes", "perovskite BaTiO₃ with 4 K for Ba in 8 formula units, made neutral, with its cations in a quasi-random order, stress-free: what makes it neutral changes"], "method": "Plane-wave PAW DFT in VASP 6.6.1 (a patched build, r10), at 0 K and without spin, in a neutral periodic cell, Ba₄K₄Ti₄Ta₄O₂₄. It has a cutoff of 600 eV, mostly the GW potentials, a correction for Pulay stress, and 8 k-points, moved a quarter of a step off Γ. Its cations' order is the one in that cell whose pair correlations are nearest to a random alloy's. The learned potential PET-MAD searched for distortions from 34 shaken starts, and PBEsol relaxed its lowest 3 minima and went on from the lowest. As the cell repeats, its added K and Ta atoms form an endless network of sites under 4 Å apart. Each functional relaxed the atoms and the lattice itself, and went on downhill wherever a vibration at Γ was unstable, alone or with a strain, whose stiffness was taken from the learned potential. So only distortions with this cell's period were tried. Force constants are by central differences: along all 117 directions in PBEsol, and along the soft and polar ones (13 in r²SCAN+rVV10 and 20 in the LDA) in the others, with PBEsol's between the rest. Optical permittivities and Born charges are by perturbation theory, which VASP doesn't have for meta-GGAs. So each permittivity that is labelled r²SCAN+rVV10 has that functional's structure and forces, but PBEsol's optical part and Born charges on that structure. For fields of 1 MV/cm, the atoms are relaxed at fixed strain under the field's forces on their zero-field Born charges, with the symmetry that the field leaves. Gaps are on a finer mesh through Γ. A hybrid's is for the r²SCAN+rVV10 structure, as PBEsol's gap there plus the hybrid's change from it on a coarse mesh. The dielectric-dependent hybrid is PBE0 with its share of exact exchange set to 1 over PBEsol's mean optical permittivity there.", "definitions": "Permittivities are relative and at fixed strain, for one domain with classical ions at 0 K, and have no part from moving walls, hopping defects or carriers. a, b and c are the conventional axes of the ideal perovskite structure, as this cell deforms them. Where it shears them, values along a, b and c are along the three perpendicular directions that lie nearest to them. A mean is a third of the trace. A numerical range is for every force constant being 0.1 eV/Å² stiffer or softer, and a permittivity is given as over a value where a direction that carries a dipole is too flat to resolve. The permittivity between two fields is the change in electric displacement over the change in field, each applied to the relaxed cell. An axis's soft mode is the lowest transverse vibration that gives at least a tenth of the ions' permittivity along it, or else the one that gives most. Where several give about a tenth, a slight change in the forces can change which that is. A negative frequency is an imaginary one. A polar distortion is one that allows a polarisation which the ions on their ideal sites wouldn't, and may be only a dopant's off-centring. Shifts are from the nearest ideal sites, less the anions' mean shift. Their polarisation has no part from the electrons, and includes that of the atoms that move around a dopant or vacancy, which isn't ferroelectricity. Space groups hold within 0.012 Å, and coordinations are Hoppe's effective ones. A cell's framework is the bonds of the cations on Ti's sites, up to 1.3 times each one's mean length. The cell counts as its phase while it keeps most of the ideal framework's bonds, gains few others, and keeps roughly its shape, so it may be tilted, distorted, or rebuilt around a dopant.", "known_errors": ["Against measurements, where the first method is judged by marks that were set beforehand. In these checks alone, a cell with any polar distortion counts as having a 1/ε of 0, since none of the measured crystals is ferroelectric.", "1/ε of titanates and KTaO₃ at room temperature, in r²SCAN+rVV10, PBEsol and the LDA: 5 values are off by a mean 46%, 61% and 32%, or with signs −43%, −61% and −12% (mark 20%). That misses. Scored again afterwards, with each polar cell's own permittivity: 5 values are off by a mean 36%, 42% and 32%, or with signs −33%, −41% and −12%.", "1/ε of rutile, titanates and BaZrO₃ under 50 K, in r²SCAN+rVV10, PBEsol and the LDA: 6 values are off by a mean 32%, 49% and 31%, or with signs −27%, −49% and −2.7% (mark 20%). That misses.", "1/ε between undoped oxides or their axes, in r²SCAN+rVV10, PBEsol and the LDA: 20 changes are off by 23%, 24% and 26% of their mean size (mark 50%); the sign is right in 20, 20 and 20 of 20 (mark 80%). That passes. Scored again afterwards, with each polar cell's own permittivity: 20 changes are off by 24%, 26% and 26% of their mean size; the sign is right in 20, 19 and 20 of 20.", "1/ε with doping or alloying, in rutile, perovskites and MgO, where Al in rutile has only a sign, in r²SCAN+rVV10, PBEsol and the LDA: 7 changes are off by 132%, 122% and 136% of their mean size (mark 50%); the sign is right in 8, 5 and 7 of 10 (mark 80%). That misses. Scored again afterwards, with each polar cell's own permittivity: 7 changes are off by 62%, 72% and 63% of their mean size; the sign is right in 8, 6 and 7 of 10.", "Whether a crystal, alloy or strained film is ferroelectric when cold, in r²SCAN+rVV10, PBEsol and the LDA: it's right in 17, 15 and 17 of 19 (mark 80%). That passes.", "SrTiO₃'s permittivity between ±1 MV/cm at room temperature, from a fit that is probably extrapolated, and which of two directions in rutile a field lowers more, in r²SCAN+rVV10, PBEsol and the LDA: 1 value is off by 39%, 54% and 17%, or with signs 39%, 54% and 17% (mark 30%); the sign is right in 1, 1 and 1 of 1 (mark 100%). That misses.", "Undoped oxides' soft modes at room temperature, in r²SCAN+rVV10, PBEsol and the LDA: 11 values are off by a mean 17%, 27% and 15%, or with signs −14%, −27% and −9% (mark 15%). That misses.", "Undoped oxides' lattice constants at room temperature, in r²SCAN+rVV10, PBEsol and the LDA: 12 values are off by a mean 0.2%, 0.3% and 1.2%, or with signs −0.2%, −0.3% and −1.2% (mark 0.5%). That passes.", "Undoped oxides' optical permittivity, which for the first method is PBEsol's on its structure, in r²SCAN+rVV10, PBEsol and the LDA: 7 values are off by a mean 15%, 16% and 15%, or with signs 15%, 16% and 15% (mark 10%). That misses.", "Undoped oxides' gaps, mostly optical ones, in HSE06, the dielectric-dependent hybrid, r²SCAN+rVV10, PBEsol and the LDA: 18 values are off by a mean 8%, 6%, 29%, 42% and 40%, or with signs −2.6%, 3.0%, −29%, −42% and −40% (mark 10%); 11 changes are off by 38%, 20%, 38%, 48% and 43% of their mean size (mark 50%); the sign is right in 10, 11, 10, 9 and 10 of 11 (mark 80%). That passes.", "A ferroelectric cell's permittivity is that of one frozen domain. So a dopant or strain that makes it more polar can lower it here, and yet raise it at room temperature, by bringing the Curie point nearer. No such permittivity has a check against measurements.", "A finer k-mesh moved a soft mode's force constant by up to 0.1 eV/Å² in rutile, anatase and SrTiO₃, which is about 3% of a permittivity of 100, and 30% of one of 1,000. Equivalent axes can differ by as much. Four cases were repeated whole on finer meshes, which moved their gaps by under 1%.", "In the first 63 repeats in Quantum ESPRESSO, with other potentials, PBEsol's 1/ε differed by a median 3%. Soft crystals differed more: KTaO₃'s permittivity was about 330 here and 2,500 there, and BaO's 109 and 75.", "A doped cell is one arrangement, and not an average over them. So the arrangement, and the cell's shape, can decide the sign of a change, and of a trend with the share.", "The learned potential slightly favours polar forms. Of the first 135 cells that were searched again from another seed, two ended lower, by 1 and 4 meV per formula unit. "], "doubts": ["Some of these results are doubtful; see the notes after them."], "static_permittivity_along_a_b_c": {"r²SCAN+rVV10": [67.3, 67.3, 104], "PBEsol": [71.5, 71.5, 125], "LDA": [75.0, 75.0, 107]}, "mean_static_permittivity": {"r²SCAN+rVV10": 79.7, "PBEsol": 89.5, "LDA": 85.7}, "principal_static_permittivities": {"r²SCAN+rVV10": [64.5, 70.1, 104], "PBEsol": [68.3, 74.6, 125], "LDA": [69.8, 79.1, 108]}, "optical_permittivity_along_a_b_c": {"PBEsol on the r²SCAN+rVV10 structure": [5.51, 5.51, 5.64], "PBEsol": [5.52, 5.52, 5.65], "LDA": [5.65, 5.65, 5.76]}, "along c (the most polarisable axis in PBEsol)": {"static_permittivity's_numerical_range": {"r²SCAN+rVV10": [99.8, 110], "PBEsol": [118, 133], "LDA": [102, 112]}, "permittivity_between_fields_of_±1_MV_per_cm": {"r²SCAN+rVV10": 104, "PBEsol": 111, "LDA": 92.8}, "polarisation_gained_in_each_field_uC_per_cm2": {"r²SCAN+rVV10": [6.55, 11.71], "PBEsol": [7.21, 12.19], "LDA": [7.48, 8.78]}, "energy_stored_in_each_field_J_per_cm3": {"r²SCAN+rVV10": [2.96, 5.34], "PBEsol": [3.19, 5.12], "LDA": [3.44, 4.06]}}, "soft_mode_along_a_b_c_per_cm": {"r²SCAN+rVV10": [138, 138, 105], "PBEsol": [131, 131, 74], "LDA": [139, 139, 76]}, "its_share_of_the_ions'_permittivity": {"r²SCAN+rVV10": [0.15, 0.15, 0.28], "PBEsol": [0.14, 0.14, 0.15], "LDA": [0.1, 0.1, 0.12]}, "the_cell's_lowest_and_highest_optical_vibration_per_cm": {"PBEsol": [74, 886]}, "gap_eV": {"r²SCAN+rVV10": 2.43, "PBEsol": 2.0, "LDA": 1.9, "HSE06": 3.46, "dielectric-dependent hybrid": 3.6}, "dielectric-dependent_hybrid's_share_of_exact_exchange": 0.18, "space_group": {"r²SCAN+rVV10": "Cc, whose arrangement is itself polar", "PBEsol": "Cc, whose arrangement is itself polar", "LDA": "Cc, whose arrangement is itself polar"}, "a_b_c_A": {"r²SCAN+rVV10": [4.011, 4.011, 3.988], "PBEsol": [4.006, 4.006, 3.985], "LDA": [3.968, 3.968, 3.952]}, "angles_deg": {"r²SCAN+rVV10": [89.9, 89.9, 89.9], "PBEsol": [89.9, 89.9, 89.9], "LDA": [89.9, 89.9, 90.0]}, "volume_per_formula_unit_A3": {"r²SCAN+rVV10": 64.16, "PBEsol": 63.96, "LDA": 62.21}, "mean_polar_shift_of_Ti_along_a_b_c_A": {"r²SCAN+rVV10": [0.117, 0.117, -0.035], "PBEsol": [0.114, 0.114, -0.037], "LDA": [0.095, 0.095, -0.042]}, "polarisation_of_the_ions'_shifts_by_formal_charges_uC_per_cm2": {"r²SCAN+rVV10": 12.1, "PBEsol": 12.3, "LDA": 10.2}, "mean_angle_at_the_anions_that_join_octahedra_deg": {"r²SCAN+rVV10": 175.5, "PBEsol": 175.4, "LDA": 175.8}, "what_explains_them_in_r²SCAN+rVV10": {"by_element": {"Ba": {"mean_bond_A": 2.816, "shortest_bond_A": 2.712, "coordination": 11.8, "largest_shift_A": 0.12, "mean_PBEsol_born_charge_along_a_b_c_e": [2.77, 2.77, 2.73]}, "K": {"mean_bond_A": 2.839, "shortest_bond_A": 2.774, "coordination": 11.9, "largest_shift_A": 0.08, "mean_PBEsol_born_charge_along_a_b_c_e": [1.18, 1.18, 1.17]}, "Ti": {"mean_bond_A": 1.942, "shortest_bond_A": 1.797, "coordination": 4.9, "largest_shift_A": 0.22, "mean_PBEsol_born_charge_along_a_b_c_e": [6.21, 6.21, 6.5]}, "Ta": {"mean_bond_A": 1.991, "shortest_bond_A": 1.941, "coordination": 6.0, "largest_shift_A": 0.06, "mean_PBEsol_born_charge_along_a_b_c_e": [8.04, 8.04, 8.25]}, "O": {"largest_shift_A": 0.09, "mean_PBEsol_born_charge_along_a_b_c_e": [-3.03, -3.03, -3.11]}}, "framework's_bonds": {"ideal": 48, "lost": 0, "new": 0}, "valence_edge": {"over_the_mean_potential_at_the_oxygen_cores_eV": 122.3, "elements'_shares": {"O": 0.99}}, "conduction_edge": {"over_the_mean_potential_at_the_oxygen_cores_eV": 124.73, "elements'_shares": {"Ta": 0.55, "Ti": 0.39, "O": 0.05}}}, "changes": {"from": "perovskite BaTiO₃, stress-free", "1000 over the mean static permittivity": {"r²SCAN+rVV10": -8.0, "PBEsol": -6.7, "LDA": 0.5, "methods_agree_on_the_sign": "no"}, "the permittivity between fields of ±1 MV/cm along the most polarisable axis": {"r²SCAN+rVV10": 50.6, "PBEsol": 44.6, "LDA": -166.2, "methods_agree_on_the_sign": "no"}, "the gap, in eV": {"r²SCAN+rVV10": -0.32, "PBEsol": -0.32, "LDA": -0.23, "HSE06": -0.41, "dielectric-dependent hybrid": -0.28, "methods_agree_on_the_sign": "yes"}}, "r²SCAN+rVV10_structure": {"cell_A": [[8.022, 0.004, 0.004], [0.004, 8.022, 0.004], [0.004, 0.004, 7.977]], "fractional_positions": {"Ba": "0.0091 0.0075 0.0002; 0.0075 0.0091 0.5002; 0.0086 0.4950 0.9990; 0.4950 0.0086 0.4990", "K": "0.0074 0.4967 0.5002; 0.4967 0.0074 0.0002; 0.4969 0.4958 0.9990; 0.4958 0.4969 0.4990", "Ti": "0.2712 0.2543 0.2376; 0.2543 0.2712 0.7376; 0.2625 0.7598 0.7547; 0.7598 0.2625 0.2547", "Ta": "0.2540 0.7447 0.2534; 0.7447 0.2540 0.7534; 0.7477 0.7508 0.2489; 0.7508 0.7477 0.7489", "O": "0.2451 0.2492 0.0068; 0.9862 0.2479 0.2497; 0.2471 0.9960 0.2523; 0.2492 0.2451 0.5068; 0.9960 0.2471 0.7523; 0.2479 0.9862 0.7497; 0.2454 0.7468 0.0002; 0.9981 0.7489 0.2481; 0.2471 0.4995 0.2492; 0.2494 0.7504 0.4985; 0.9928 0.7493 0.7516; 0.2478 0.4946 0.7519; 0.7504 0.2494 0.9985; 0.4946 0.2478 0.2519; 0.7493 0.9928 0.2516; 0.7468 0.2454 0.5002; 0.4995 0.2471 0.7492; 0.7489 0.9981 0.7481; 0.7506 0.7477 0.9997; 0.4998 0.7488 0.2510; 0.7498 0.4996 0.2480; 0.7477 0.7506 0.4997; 0.4996 0.7498 0.7480; 0.7488 0.4998 0.7510"}}, "notes_on_the_results": {"doubts": ["In r²SCAN+rVV10 a field of 1 MV/cm seems to switch the cell to another polarisation or form, which may even lie slightly lower, so the permittivity between the fields includes that jump, and may not be reversible.", "In r²SCAN+rVV10, PBEsol and the LDA the cell is polar, so its permittivity may be a frozen ferroelectric's, and far from that at room temperature."]}, "run_times": ["a search with the learned potential PET-MAD, 3 runs (20 to 40 atoms): 81 to 322 s each on 16 vCPUs (AMD EPYC).", "PBEsol relaxation in VASP, 4 runs (40 atoms): 468 to 734 s each on 32 vCPUs (AMD EPYC, Intel Xeon).", "PBEsol forces on displaced atoms in VASP, 7 runs (40 atoms): 1,170 to 2,295 s each on 32 vCPUs (Intel Xeon).", "r²SCAN+rVV10 relaxation in VASP (40 atoms): 1,278 s on 32 vCPUs (Intel Xeon).", "PBEsol permittivity and Born charges by perturbation theory in VASP, 2 runs (40 atoms): 1,972 to 2,205 s each on 32 vCPUs (AMD EPYC, Intel Xeon).", "r²SCAN+rVV10 forces on displaced atoms in VASP, 5 runs (40 atoms): 977 to 1,524 s each on 32 vCPUs (AMD EPYC, Intel Xeon).", "r²SCAN+rVV10 relaxation under constant forces in VASP, 4 runs (40 atoms): 944 to 2,004 s each on 32 vCPUs (AMD EPYC, Intel Xeon).", "r²SCAN+rVV10 levels on a fine mesh in VASP (40 atoms): 1,140 s on 32 vCPUs (AMD EPYC).", "PBEsol relaxation under constant forces in VASP, 2 runs (40 atoms): 384 to 722 s each on 32 vCPUs (AMD EPYC, Intel Xeon).", "PBEsol levels on a fine mesh in VASP, 2 runs (40 atoms): 704 to 918 s each on 32 vCPUs (AMD EPYC, Intel Xeon).", "LDA relaxation in VASP (40 atoms): 683 s on 32 vCPUs (AMD EPYC).", "LDA forces on displaced atoms in VASP, 4 runs (40 atoms): 295 to 1,443 s each on 32 vCPUs (AMD EPYC, Intel Xeon).", "LDA permittivity and Born charges by perturbation theory in VASP (40 atoms): 1,692 s on 32 vCPUs (Intel Xeon).", "LDA relaxation under constant forces in VASP, 2 runs (40 atoms): 367 to 536 s each on 32 vCPUs (AMD EPYC, Intel Xeon).", "LDA levels on a fine mesh in VASP (40 atoms): 814 s on 32 vCPUs (AMD EPYC).", "HSE06 single point in VASP, 3 runs (20 to 40 atoms): 410 to 3,937 s each on 32 vCPUs (AMD EPYC, Intel Xeon).", "dielectric-dependent hybrid single point in VASP (40 atoms): 1,198 s on 32 vCPUs (AMD EPYC).", "PBEsol relaxation in VASP, 6 runs (20 atoms): 166 to 516 s each on 16 vCPUs (AMD EPYC, Intel Xeon).", "PBEsol forces on displaced atoms in VASP, 3 runs (20 atoms): 520 to 845 s each on 16 vCPUs (AMD EPYC).", "r²SCAN+rVV10 relaxation in VASP, 2 runs (20 atoms): 527 to 628 s each on 16 vCPUs (AMD EPYC, Intel Xeon).", "PBEsol permittivity and Born charges by perturbation theory in VASP, 2 runs (20 atoms): 509 to 1,120 s each on 16 vCPUs (AMD EPYC, Intel Xeon).", "r²SCAN+rVV10 forces on displaced atoms in VASP, 4 runs (20 atoms): 503 to 859 s each on 16 vCPUs (AMD EPYC, Intel Xeon).", "LDA relaxation in VASP, 2 runs (20 atoms): 174 to 279 s each on 16 vCPUs (AMD EPYC, Intel Xeon).", "LDA forces on displaced atoms in VASP, 3 runs (20 atoms): 144 to 547 s each on 16 vCPUs (AMD EPYC).", "PBEsol levels on a fine mesh in VASP, 2 runs (20 atoms): 189 to 291 s each on 16 vCPUs (AMD EPYC)."]}